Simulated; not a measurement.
{"formula": "SrWON2", "space_group": "Pca2_1", "property": "Bader charges", "method": {"name": "r²SCAN, with Bader's analysis of the density", "program": "our DFT code", "known_error": "In our tests on over 100 crystals, our DFT code's and VASP's mean charges of an element differed by 0.01 e in the median, and by about 0.3 e at most, in perchlorates, where our DFT code's match a calculation with all the electrons."}, "notes": ["A Bader charge is not an oxidation state: in a salt it's usually smaller, and in an alloy it also counts how the atoms share the space.", "Our own script averages the atoms' charges, and gives any maximum of the density on a bond between two like atoms of a non-metal or metalloid to those atoms.", "The values leave out spin–orbit coupling.", "The remaining notes are on the crystal's structure and ground state.", "The gap in r²SCAN is typically 20 to 30% too narrow, by our tests."], "values": {"mean_charges_e": {"Sr": 1.59, "W": 2.67, "O": -1.32, "N": -1.47}, "mean_basin_volumes_Å3": {"Sr": 15.7, "W": 9.8, "O": 12.4, "N": 13.6}}, "structure": {"cell": {"a": 5.558, "b": 5.577, "c": 8.393}, "sites": [["Sr", "4a", 0.2424, 0.2456, 0], ["W", "4a", 0.2363, 0.7381, 0.2396], ["O", "4a", 0.0441, 0.032, 0.2762], ["N", "4a", 0.0088, 0.4811, 0.7685], ["N", "4a", 0.2477, 0.7599, 0.0267]], "relaxed_in": "r²SCAN", "starting_structure": "a calculated one from the Open Quantum Materials Database"}, "ground_state": {"method": "r²SCAN", "program": "our DFT code", "energy_above_hull_meV_per_atom": 6, "magnetic_order": "none"}, "notes_on_the_results": {"notes": ["The remaining notes are on the crystal's structure and ground state.", "The crystal lies 6 meV per atom above another structure of this formula, one from OQMD in space group P1."]}, "run_times": {"this_property": ["Our DFT code, r²SCAN single point with Bader charges (20 atoms, 150 k-points): 43 s on 4 vCPUs (AMD EPYC)."]}}